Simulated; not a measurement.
{"formula": "NiMnTeO6", "space_group": "P4_2nm", "property": "electric field gradients and quadrupole couplings", "method": {"name": "r²SCAN+U (U = 2.4 eV on Ni and 1.7 eV on Mn)", "program": "our DFT code", "known_error": "In our tests on 74 crystals, none a known magnet or with a U, 83 quadrupole couplings lay typically 10% from the measured ones, but small ones can be far off, and in four salts with nearly degenerate d orbitals Fe's Mössbauer splittings were mostly 1.6 to 3 times too large."}, "notes": ["The gradients are for atoms at rest. Vzz is the tensor's principal value of largest size. A coupling is the size of eQVzz/h, for the isotope's tabulated quadrupole moment Q (Stone, IAEA, INDC(NDS)-0833, 2021). A site's number counts its element's sites in the structure's order.", "Spin–orbit coupling is left out, which can move the gradients at and beside Te. In our tests it moved some heavy elements' by next to nothing, and Bi's in Bi₂Se₃ by over half.", "The gradient at Ni is less sure than the known error says. In our repeats of gradients over 0.3 × 10²¹ V/m² that passed our other checks, our DFT code's and VASP's sizes differed by over a quarter at 17 of 48 sites of Ni and 12 of 44 of Ir, against 4% of all others.", "The gradients are those of the magnetic state, whose order, uneven filling of the orbitals or slight distortion can give a site a gradient or an asymmetry that the structure's symmetry forbids. Where it makes a site's atoms differ, the largest is given. An NQR line leaves out the hyperfine field of that order, which would split it.", "The remaining notes are on the crystal's structure and ground state.", "In our tests on oxides, the gap in r²SCAN with a U missed measured ones by 0.5 eV on average, and was about as often too wide as too narrow.", "r²SCAN+U can choose the wrong magnetic order, or give one to a crystal that really has none."], "caution": "Some of these results are doubtful; see the notes after them.", "values": {"sites": {"Ni": {"Vzz_1e21_V_per_m2": 0.65, "asymmetry": 0.99, "isotope": "61Ni", "quadrupole_coupling_size_MHz": 2.54, "highest_NQR_line_MHz": 1.46}, "Mn": {"Vzz_1e21_V_per_m2": -0.89, "asymmetry": 0.09, "Vzz_axis": "along c", "isotope": "55Mn", "quadrupole_coupling_size_MHz": 7.11, "highest_NQR_line_MHz": 2.13}, "Te": {"Vzz_1e21_V_per_m2": -2.16, "asymmetry": 0.75}, "O1": {"Vzz_1e21_V_per_m2": -12.6, "asymmetry": 0.62, "isotope": "17O", "quadrupole_coupling_size_MHz": 7.77, "highest_NQR_line_MHz": 2.19}, "O2": {"Vzz_1e21_V_per_m2": 12.2, "asymmetry": 0.98, "isotope": "17O", "quadrupole_coupling_size_MHz": 7.54, "highest_NQR_line_MHz": 2.0}, "O3": {"Vzz_1e21_V_per_m2": -13.5, "asymmetry": 0.86, "isotope": "17O", "quadrupole_coupling_size_MHz": 8.36, "highest_NQR_line_MHz": 2.26}}}, "structure": {"cell": {"a": 4.544, "c": 8.961}, "sites": [["Ni", "2a", 0, 0, 0], ["Mn", "2a", 0, 0, 0.3309], ["Te", "2a", 0, 0, 0.6673], ["O", "4c", 0.1871, 0.1871, 0.4976], ["O", "4c", 0.1989, 0.1989, 0.1727], ["O", "4c", 0.201, 0.201, 0.8269]], "relaxed_in": "r²SCAN+U (U = 2.4 eV on Ni and 1.7 eV on Mn)", "starting_structure": "a calculated one from the Alexandria database"}, "ground_state": {"method": "r²SCAN+U", "program": "our DFT code", "energy_above_hull_meV_per_atom": 0, "magnetic_order": "ferromagnetic"}, "notes_on_the_results": {"notes": ["By Löwdin's projections, Mn's d orbitals hold 4.91 electrons, and dxy + dx²−y² − (dxz + dyz)/2 − dz² is +0.04, with z along the axis of Vzz. These counts move charge from anions to cations, so they compare only between sites with like neighbours, and to about 0.03 electron. A positive imbalance makes Vzz more positive, but uneven p orbitals, which aren't counted, often outweigh it.", "Where the asymmetry is near 1, Vzz's sign and axis say little."]}, "run_times": {"this_property": ["Our DFT code, r²SCAN+U single point with electric field gradients (18 atoms, 256 k-points, spin-polarised): 33 s on 16 vCPUs (Intel Xeon).", "Our DFT code, r²SCAN+U single point (18 atoms, 256 k-points, spin-polarised): 42 s on 16 vCPUs (AMD EPYC).", "Together these used 20 vCPU-minutes."]}}